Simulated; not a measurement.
{"property": "adsorption energy", "adsorbate": "H2", "adsorbate_name": "hydrogen", "adsorbate_formula": "H2", "surface": "α-quartz SiO₂(0001) with 9.7 geminal silanols per nm²", "series": ["Adsorption of light diatomic gases on α-quartz SiO₂(0001) with 9.7 geminal silanols per nm², changing the molecule", "Adsorption of H2 on hydroxylated SiO₂, changing its form and face"], "definition": "The energy of the slab with one adsorbate, less those of the relaxed clean slab and the free adsorbate, so that a negative one means binding. It has no zero-point, thermal or spin–orbit term.", "method": "Plane-wave PAW DFT, with a dipole correction and Gaussian smearing of 0.01 eV, extrapolated to none. r²SCAN+rVV10 relaxed the slabs at a cutoff of 570 eV with the Γ point. rev-vdW-DF2, RPBE-D3, HSE06-D3 and ωB97M-V are self-consistent single points on those structures, at 510 eV (570 for ωB97M-V). D3 is the dftd3 library's, with zero damping for RPBE and Becke–Johnson damping for HSE06. The free adsorbate is in a box, at Γ. The DFT code's cutoffs are the middle of a smooth edge, and its single points have its search for lower electronic states. The slab's runs have no spin, and that with the adsorbate was tested for a magnetic state.", "slab": "The slab was cut from the bulk crystal, with five planes of Si. Its lowest layers are held at the bulk's places, and their cut bonds are capped with OH. Its top was annealed with the learned potential PET-MAD-S 1.6, and r²SCAN+rVV10 then chose among several forms. Its cell has 35 Si, 84 O and 28 H, and one adsorbate on one side, which is 0.70 per nm².", "search": "The learned potential PET-MAD with D3 proposed poses from 80 starts and 24 further moves. DFT took a few steps in 4 trials, and went on to relax 3. The search was for the whole molecule, and didn't look for its reactions, whose products may lie much lower. Starts were put in contact, so a barrier may lie between the gas and a structure here.", "known_errors": "Against 14 measured energies of small molecules on hydroxylated silica, r²SCAN+rVV10 failed our check. It missed them by 0.51 eV on average (95% of their mean), mostly binding too strongly, and changes between like cases by 0.30 eV (326%). The other methods' errors in the energies were 83% in rev-vdW-DF2, 78% in RPBE-D3, 101% in HSE06-D3 and 93% in ωB97M-V. All but one of those cases set a powder against the best site of a small patch of glass, which has deep hollows and strained Si. They leave out additions across a Si–O bond, by a rule made after the first results. On quartz, the one crystal, r²SCAN+rVV10's error was 5%. In 76 adsorptions of molecules on silicon and, less often, its oxide and nitride, mostly weak ones, the mean differences from our values corrected to CCSD(T) were 8% (0.05 eV) for r²SCAN+rVV10, 10% for rev-vdW-DF2, 12% for ωB97M-V, 15% for RPBE-D3 and 17% for HSE06-D3. In 70 random cases, two searches that were at least as thorough as this one differed by over 0.05 eV in five (by up to 1.2 eV, or about 50%), and in a sixth only one of them found a minimum with the molecule whole. So a lower structure is missed in a few per cent or more. In 25 cases, 1.3 to 2 times the area moved the energy by 0.02 eV on average (1%), and 0.19 at most. In 27 cases on nine crystalline faces, a slab half as thick again moved it by 0.01 eV on average (1%) and 0.08 at most, but on rutile TiO₂(110) the thickness moved it by up to 0.3 eV (12%).", "adsorption_energy_eV": {"r²SCAN+rVV10": -0.07, "rev-vdW-DF2": -0.06, "RPBE-D3": -0.08, "HSE06-D3": -0.08, "ωB97M-V": -0.08}, "agreement": "The 5 functionals agree on the sign. They span 0.02 eV, or 29% of r²SCAN+rVV10's value.", "in_r²SCAN+rVV10": {"geometry": {"about": "A bond here is a distance within 0.4 Å of the sum of two covalent radii, or 0.3 Å with H.", "binding": "No atom of it is within bonding distance of the surface, and it has no ordinary hydrogen bond.", "pair_that_comes_nearest_to_a_bond_ang": {"adsorbate H to surface Si": 3.28}, "height_of_its_lowest_H_over_the_outermost_O_ang": 1.75, "its_most_changed_bonds_free_and_adsorbed_ang": {"H–H": [[0.741, 0.744]]}, "largest_move_in_the_slab_but_for_H_ang": {"O": 0.01}, "shortest_distance_to_its_periodic_images_ang": 12.16}, "parts_of_the_energy_eV": {"straining_the_slab": 0.0, "straining_the_adsorbate": 0.0, "joining_the_two_in_those_shapes": -0.07}, "rVV10's_term_within_the_whole_eV": -0.04, "bader_charges_e": {"net_on_the_adsorbate's_atoms": 0.0}, "dipole_of_the_free_adsorbate_debye": 0.0, "shift_of_the_vacuum_level_on_adsorption_eV": -0.01, "vibrations": {"about": "Harmonic and unscaled. The slab is fixed. Modes against the surface are rough, and those under 100 cm⁻¹ aren't listed.", "free_per_cm": [4434], "adsorbed_per_cm": [4396, 241, 167, 153, 123], "change_of_zero_point_energy_on_adsorption_eV": 0.05}, "other_relaxed_structures": [{"binding": "No atom of it is within bonding distance of the surface, and it has no ordinary hydrogen bond.", "energy_from_the_same_zero_eV": -0.03}], "structure": {"about": "In Å, from the slab's nearest atom, with z along the outward normal.", "cell_ang": [[12.878, 0.0, 0.0], [-6.439, 11.153, 0.0], [0.0, 0.0, 26.0]], "adsorbate": ["H -1.92 0.49 1.81", "H -2.63 0.30 1.74"], "nearest_atoms_of_the_slab": ["H 0.00 0.00 0.00", "O -4.93 -0.17 0.11", "H -2.20 2.82 0.12", "H -4.60 1.60 0.00", "H -1.29 -1.94 0.12", "O 0.41 0.87 -0.18", "O -1.25 3.03 0.11", "O -2.76 -0.16 -1.39", "O -0.33 -1.75 0.11", "Si -4.01 -1.07 -0.90", "O -4.19 2.47 -0.18", "O -3.27 -2.32 -0.18", "Si -0.33 2.12 -0.89", "H -5.89 -0.36 0.11"]}}, "orbital_levels_from_the_vacuum_eV": {"about": "A thin slab's edges differ from a thick crystal's, and may be those of either face. An empty level within 1.2 eV of the vacuum is left out.", "r²SCAN+rVV10": {"clean_slab_over_the_whole_zone": {"highest_filled": -8.37, "lowest_empty": -1.91}, "free_adsorbate": {"highest_filled": -10.78}, "with_the_adsorbate_on_the_mesh": {"highest_filled": -8.37, "lowest_empty": -1.89, "shares_of_those_on_the_adsorbate": [0.0, 0.0]}}, "HSE06": {"clean_slab_over_the_whole_zone": {"highest_filled": -9.29, "lowest_empty": -1.64}, "free_adsorbate": {"highest_filled": -11.59}, "with_the_adsorbate_on_the_mesh": {"highest_filled": -9.29, "lowest_empty": -1.62, "shares_of_those_on_the_adsorbate": [0.0, 0.0]}}}, "runs_below": "They are those on the slab with its adsorbate, and any that ran out of memory. The references' had like inputs, and are left out with their warnings. The first steps were stopped after six on purpose, which the DFT code can call a failure.", "run_times": ["search for poses with the learned potential PET-MAD-S 1.6.0 and D3 (149 atoms): 800 s on 16 vCPUs (AMD EPYC).", "r²SCAN+rVV10 first steps from several poses in the DFT code (149 atoms): 267 s on 8 vCPUs (AMD EPYC).", "r²SCAN+rVV10 relaxation, 3 runs (149 atoms): 32 to 113 s each on 8 vCPUs (AMD EPYC).", "r²SCAN+rVV10 forces at displaced structures, for vibrations, in the DFT code (149 atoms): 292 s on 8 vCPUs (AMD EPYC).", "r²SCAN+rVV10 single point, 2 runs (149 atoms): 112 to 174 s each on 8 vCPUs (AMD EPYC).", "rev-vdW-DF2 and RPBE single points (149 atoms): 37 s on 8 vCPUs (AMD EPYC).", "HSE06 single point (149 atoms): 13 s on one H200.", "ωB97M-V single point (149 atoms): 19 s on one H200."]}